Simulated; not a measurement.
{"formula": "Ba2EuTaO6", "space_group": "R-3", "property": "dielectric response", "method": {"name": "r²SCAN finite displacements for the vibrations and the Born charges, by forces and Berry phases, and HSE06 perturbation theory for the electronic permittivity, at 0 K, in its magnetic order and averaged over that order's domains", "program": "dft", "known_error": "In our tests of this method on magnetic insulators in which HSE06 gave a value, most of them with a U, the electronic permittivity was typically 5% from the measured one (12 crystals, whose mean errors reached 10%), and the static one typically 7% (15, many measured at room temperature, whose mean errors reached 21%)."}, "notes": ["Perturbation theory here doesn't take r²SCAN with spin, so the electronic permittivity is HSE06's, on the same structure. In our tests HSE06's electronic permittivity was 5% below the measured one in MnO, but 20 and 51% above it in two compounds of Eu.", "The indices and the reflectance, at normal incidence, hold well below the gap and above the vibrations, and the polarisability is by Clausius and Mossotti's relation. A single permittivity is a mean over directions, and the single index and the reflectance follow from the mean electronic permittivity. The principal indices are listed lowest first, and the birefringence is their spread.", "Tensors have x along a and y in the plane of a and b, and a Born tensor is that of the atom at its site's listed position, with a row for each direction of the field.", "The listed frequencies are harmonic, at Γ and transverse, with each degenerate set given once. Stability away from Γ wasn't calculated.", "The values leave out spin–orbit coupling.", "The remaining notes are on the crystal's structure and ground state.", "r²SCAN puts Eu's filled 4f levels too high, which narrows the gap of a compound of divalent Eu or closes it, and its volume can be 5% too small. It also binds trivalent Eu too weakly, by about 0.6 eV for each Eu atom beyond its usual error, in our test against measurement.", "Beside the open 4f shell of trivalent Ce, Eu or Yb, the gap in r²SCAN usually opens at the 4f levels, and was 4 to 8 times too narrow in our tests on five oxides.", "r²SCAN can choose the wrong magnetic order, or give one to a crystal that really has none."], "caution": "Some of these results are doubtful; see the notes after them.", "values": {"static_permittivity": 37.0, "electronic_permittivity": 4.15, "ionic_permittivity": 32.8, "refractive_index": 2.04, "principal_refractive_indices": [2.027, 2.042, 2.042], "birefringence": 0.016, "reflectance_below_the_gap": 0.117, "electronic_polarisability_Å3_per_formula_unit": 18.9, "static_permittivity_tensor": [[33.5, 0, 0], [0, 33.5, 0], [0, 0, 43.9]], "electronic_permittivity_tensor": [[4.17, 0, 0], [0, 4.17, 0], [0, 0, 4.11]], "born_charges_e": [{"site": "Ba", "mean": 2.71, "tensor": [[2.75, 0.02, 0], [-0.02, 2.75, 0], [0, 0, 2.63]]}, {"site": "Eu", "mean": 4.55, "tensor": [[4.61, -0.23, 0], [0.23, 4.61, 0], [0, 0, 4.45]]}, {"site": "Ta", "mean": 7.06, "tensor": [[7.11, 0.18, 0], [-0.18, 7.11, 0], [0, 0, 6.96]]}, {"site": "O", "mean": -2.84, "tensor": [[-3.2, -0.84, 1.06], [-0.85, -2.54, 0.74], [1.11, 0.76, -2.78]]}], "infrared_active_frequencies_cm-1": [91, 109, 161, 168, 197, 238, 242, 249, 492, 503], "permittivity_that_each_adds": [7.34, 5.68, 3.27, 7.8, 0.38, 0.34, 1.59, 4.43, 0.71, 1.28], "other_optical_frequencies_cm-1": [39, 94, 109, 156, 366, 381, 531, 794], "highest_polar_longitudinal_frequency_cm-1": 690}, "measured": ["Measured on Ba(Eu0.5Ta0.5)O3 (alloy): static permittivity 37 (ceramic, microwave frequency).", "Measured on Ba(Eu0.5Ta0.5)O3 (alloy): static permittivity 37 (ceramic, microwave).", "Measured on Ba2EuTaO6 (phase not stated): static permittivity 38.8 (ceramic, microwave frequency)."], "structure": {"cell": {"a": 6.053, "c": 14.617}, "sites": [["Ba", "6c", 0, 0, 0.2511], ["Eu", "3a", 0, 0, 0], ["Ta", "3b", 0, 0, 0.5], ["O", "18f", 0.0257, 0.4693, 0.2453]], "relaxed_in": "r²SCAN", "starting_structure": "a calculated one from the Materials Project"}, "ground_state": {"method": "r²SCAN", "program": "dft", "energy_above_hull_meV_per_atom": 0, "magnetic_order": "ferromagnetic", "kind_of_order_is_decided_in_this_method": false}, "notes_on_the_results": {"notes": ["Of the 32.8 that the ions add to the mean permittivity, 7.80 comes from the vibration at 168 cm⁻¹ (kinetic energy 50% Eu and 46% O), 7.34 from that at 91 cm⁻¹ (55% Ba, 27% O and 13% Ta) and 5.68 from that at 109 cm⁻¹ (58% Ba, 17% O and 15% Ta). The polar vibrations' mean frequency, weighted by what each adds and taken over inverse squares, is 132 cm⁻¹.", "The lowest optical vibration's kinetic energy is 92% O, and the highest one's 100% O.", "Where the gap without exact exchange is narrow or closed, as it is here, HSE06's electronic permittivity can be far off.", "Whether it has a gap depends on its magnetic state, since it is a metal in at least one other that was tried.", "The structure's symmetry forbids piezoelectricity.", "For comparison, the crystal was relaxed again and calculated wholly in PBEsol, with a U of 8.8 eV on Eu. Its volume there is 1.7% smaller, and its space group is P-1. Its gap on the k-mesh is then 3.17 eV. That gives a mean electronic permittivity of 4.78 and a static one of 40.6, with the lowest vibration at 51 cm⁻¹. That relaxation, and any run in PBEsol with phonons or Berry phases, count in this record's times, but not in its values.", "The remaining notes are on the crystal's structure and ground state.", "The crystal's relaxation began in space group I4/m with 10 atoms in the primitive cell, and didn't keep that symmetry.", "Its Eu has a moment of about 6 μB, which marks it as trivalent, or nearly so. The real trivalent ion has no moment in its ground state, since its orbital moment, which is left out here, cancels its spin. r²SCAN also puts its one empty majority-spin 4f level at or just above the Fermi level, which closes any real gap or makes it far too narrow."]}, "run_times": {"this_property": ["r²SCAN finite-difference Γ-point phonons with their ground state (10 atoms, 252 k-points, spin-polarised): 6.0 min on 16 vCPUs (AMD EPYC).", "r²SCAN single point with Berry-phase polarisation, 31 runs (10 atoms, 7×7×7 k-mesh, spin-polarised): 18 to 69 s each on 16 vCPUs, summing to 17 min.", "HSE06 single point (10 atoms, 60 k-points, spin-polarised): 36 s on 16 vCPUs (AMD EPYC).", "HSE06 DFPT permittivity and Born charges with their ground state (10 atoms, 60 k-points, further k-points of its own for the field's response, spin-polarised): 4.5 min on 32 vCPUs (AMD EPYC).", "PBEsol+U single point, 4 runs (20 atoms, spin-polarised): from 19 s (24 k-points, light settings) to 28 s (32 k-points) on 4 vCPUs (AMD EPYC), summing to 96 s.", "PBEsol+U single point, 2 runs (spin-polarised): 22 s (10 atoms, 294 k-points) and 46 s (20 atoms, 140 k-points) on 16 vCPUs (AMD EPYC).", "PBEsol+U search for the lowest filling of the orbitals, 2 runs (20 atoms, 12 k-points, spin-polarised, light settings): 1.7 to 1.8 min each on 4 vCPUs (AMD EPYC).", "PBEsol+U relaxation (20 atoms, 32 k-points, spin-polarised, 6 steps): 48 s on 16 vCPUs (AMD EPYC).", "PBEsol+U single point with band energies, 2 runs (10 atoms, 294 k-points, spin-polarised): 17 s (bands at 231 k-points) and 22 s (bands at 112 k-points) on 16 vCPUs (AMD EPYC).", "PBEsol+U DFPT Γ-point phonons, permittivity and Born charges with their ground state (10 atoms, 4×4×4 k-mesh, 4×4×4 k-mesh for the field's response in a reduced basis, 8×8×8 k-mesh for the sum of the electric susceptibility, spin-polarised): 6.2 min on 16 vCPUs (AMD EPYC).", "Together these used 12 vCPU-hours."]}}